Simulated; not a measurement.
{"formula": "SrZnPF", "space_group": "P4/nmm", "property": "point defect", "of": {"defect": "O on F's site"}, "method": {"name": "HSE06 supercell at one k-point, with the atoms held where r²SCAN left them after a search in PBEsol, and corrected for its size", "program": "VASP 6.6.1, with our DFT code for the band gap and the permittivities, and pydefect 0.10.1 for the correction"}, "notes": ["Charges from +1 to −1 were calculated, in a supercell of 64 atoms whose images lie 11.4 Å apart. There, at one mean-value k-point, away from Γ, VASP relaxed eight defect structures with PBEsol, and then, with r²SCAN, the best at each charge that the defect held. A relaxation stops, often at its first step in the second functional, once it is predicted to gain under 4 meV more in the first or 8 meV in the second, and that gain is counted. One that runs out of steps may have up to 50 meV left. The size correction (after Kumagai and Oba) uses a static permittivity of 12.1 to 16.5 by axis.", "Only the nearest neighbours are listed, so longer bonds may be left out.", "A shallow level's depth isn't the hybrid's own, since the model takes its mass and permittivity from the study in r²SCAN.", "The remaining notes are on the crystal's structure and ground state.", "The gap in r²SCAN is typically 20 to 30% too narrow, by our tests."], "caution": "Some of these results are doubtful; see the notes after them.", "values": {"host_band_gap_eV": 1.71, "stable_charges": [0, -1], "transition_levels": [{"charges": "0/-1", "above_valence_band_eV": 0.05, "below_conduction_band_eV": 1.66, "kind": "shallow acceptor"}]}, "structure": {"origin_choice": 2, "cell": {"a": 4.013, "c": 9.014}, "sites": [["Sr", "2c", 0.25, 0.25, 0.3412], ["Zn", "2a", 0.75, 0.25, 0], ["P", "2c", 0.25, 0.25, 0.8392], ["F", "2b", 0.75, 0.25, 0.5]], "relaxed_in": "r²SCAN", "starting_structure": "a measured one from the Crystallography Open Database"}, "ground_state": {"method": "r²SCAN", "program": "our DFT code", "energy_above_hull_meV_per_atom": 0, "magnetic_order": "none"}, "notes_on_the_results": {"notes": ["VASP then ran HSE06 on two of the defect's structures and on the perfect cell, with the atoms held. Those are the states that were stable in r²SCAN or might become so, and the hybrid hasn't tested any other charge. The valence-band top is the perfect cell's highest level, moved by r²SCAN's step from its k-point to the true top, and the gap of 1.7 eV is HSE06's by our DFT code.", "As the Fermi level rises through the gap, the defect's charge goes from 0 to −1. (0/−1) is shallow: no deeper state of its hole was found, and a hydrogen-like model with a calculated band mass of 0.83 free-electron masses binds it by roughly 0.051 eV. No positive state was found to be stable in the gap.", "Counting from the valence-band top, the study from r²SCAN's energies, in the same gap, has (0/−1) shallow, about 0.051 eV from the valence-band top by a hydrogen-like model.", "At a charge of −1, it has 4 Sr at 2.33 Å and 4 F at 2.93 Å, where F had 4 Sr at 2.46 Å and 4 F at 2.84 Å.", "In HSE06 some of the charge is in a band at a charge of 0, so that state is left out.", "These further numbers aren't settled. A state at a charge of 0 isn't counted, since some of the charge is in a band. If it is counted, then by HSE06's own states, at 0 and −1, (0/−1) lies 0.23 eV above the valence-band top. The energy of so spread a hole depends on the cell. At its one k-point, the perfect crystal's highest filled level lies 0.05 eV below the valence-band top, and the hole gains up to 0.11 eV by exchange with itself."], "on_the_method": {"known_error": "Only two deep acceptors' levels were checked, which were 0.06 and 0.13 eV deeper than measured."}}, "run_times": {"this_property": ["Our DFT code, r²SCAN single point (8 atoms, 64 k-points): 5 s on 4 vCPUs (AMD EPYC).", "Our DFT code, HSE06 single point (8 atoms, 147 k-points): 21 s on 16 vCPUs (AMD EPYC).", "Our DFT code, r²SCAN single point with band energies (8 atoms, 128 k-points, bands at 4 k-points): 7 s on 4 vCPUs (AMD EPYC).", "Our DFT code, r²SCAN DFPT Γ-point phonons, permittivity and Born charges with their ground state (8 atoms, 144 k-points, 1,152-point k-mesh for the density and further k-points of its own for the field's response): 47 s on 16 vCPUs (AMD EPYC).", "pydefect, finite-size charge corrections, 8 runs: 2 to 3 s each on 4 vCPUs, summing to 20 s.", "Its runs, timed or not, include those on the perfect crystal, and the semilocal search for the defect's structures."]}}